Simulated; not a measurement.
{"formula": "La2Zn6Ge3", "space_group": "P-62m", "property": "vacancy", "of": {"defect": "Zn vacancy", "site": ["Zn", "3g", 0.7111, 0, 0.5], "charge": 0}, "method": {"name": "r²SCAN supercell, relaxed in a fixed cell", "program": "dft", "known_error": "In 25 pure metals the vacancy's energy was 0.3 eV from the measured one on average and up to 1.1 eV off; no alloy or metallic compound was checked, and of magnetic compounds only two oxides, whose O vacancies were 0.3 and 0.9 eV too high."}, "notes": ["It is in a supercell of 66 atoms that repeats every 11.3 Å.", "Its cell was run without spin, so no moment was looked for.", "In the compound the chemical potential of Zn is at most its element's, and wherever it is lower, the vacancy costs less by as much.", "An element's sites are numbered in the order in which the structure lists them."], "values": {"formation_energy_with_its_atom_put_in_its_element_eV": 0.6, "the_same_with_no_atom_moved_eV": 0.72, "element_as": "hcp Zn (space group P6_3/mmc)", "change_of_net_moment_muB": null}, "structure": {"cell": {"a": 7.673, "c": 4.136}, "sites": [["La", "2c", "1/3", "2/3", 0], ["Zn", "3f", 0.1873, 0, 0], ["Zn", "3g", 0.7111, 0, 0.5], ["Ge", "3g", 0.377, 0, 0.5]], "relaxed_in": "r²SCAN", "starting_structure": "a measured one from the Crystallography Open Database"}, "ground_state": {"method": "r²SCAN", "program": "dft", "energy_above_hull_meV_per_atom": 0, "magnetic_order": "none"}, "notes_on_the_results": {"notes": ["Of the sites that DFT relaxed, the cheapest is Zn2.", "Relaxing moves the nearest atoms: 3 Ge by 0.06 Å inwards on average; 4 Zn by 0.01 Å inwards.", "A learned potential (PET-OMat) gave DFT its first guesses, and found no other low minimum by pushing the atoms around this vacancy. Also relaxed: Zn1, 0.29 eV higher (its largest move is Zn's 0.22 Å). That comparison is only on the relaxation's coarser k-points."]}, "run_times": {"this_property": ["The learned potential PET-OMat, relaxations of a supercell with a vacancy (65 atoms, 2 defect positions): 40 s on 16 vCPUs (AMD EPYC).", "r²SCAN relaxation in a fixed cell, 3 runs (3×3×3 k-mesh): from 75 s (65 atoms, 5 steps) to 93 s (66 atoms, 4 steps) on 16 vCPUs (AMD EPYC), summing to 4.2 min.", "r²SCAN single point, 2 runs (11 atoms): 16 s (162 k-points) and 47 s (750 k-points) on 4 vCPUs (AMD EPYC).", "r²SCAN single point, 3 runs (65 atoms): from 51 s (3×3×3 k-mesh) to 3.9 min (5×5×5 k-mesh) on 16 vCPUs (AMD EPYC), summing to 6.0 min.", "Together these used 3.0 vCPU-hours.", "Its runs, timed or not, include those on the perfect crystal, but not any shared ones behind its element's energy."]}}